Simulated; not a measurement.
{"material": "amorphous SiO₂/largely crystalline HfO₂ with an oxide layer of Pr", "family": "dipole layers between amorphous silica and largely crystalline hafnia", "design": {"dopant": "Pr", "codopant": null, "share": 50}, "added_cations_1e14_per_cm2": {"Pr": 7.26}, "method": "Learned potentials made this structure. NEP89 quenched the two films, and PET-MAD relaxed them, and then, with every mass set to 25 u, melted the middle of the stack at 5000 K, held it at 3200 K for 4.5 ps, cooled it to 1400 K in 9 ps and then to 100 K, and relaxed it. r²SCAN in our DFT code at 500 eV (PAW, Γ point, dipole correction) then relaxed it for up to 12 steps, towards 0.12 eV/Å. Atoms tagged 0 stayed where the potentials put them, and those tagged 2 moved as one body. The undoped stacks' and crystalline oxides' values were calculated beforehand in our DFT code, with the same PAW files. A threshold shift is the vacuum step of a blank, which is the same stack with a layer of HfO₂, less this stack's. The learned potential is poor for open 4f shells, so it melted La in place of Pr, and only the DFT relaxation tells the two apart. There Pr is trivalent, with its 4f electrons held in the core, so their levels are left out of the gap.", "check_against_measurements": "This method missed its check: for six elements, differences between mean shifts were 0.32 V off, where 0.25 was allowed and predicting no change gives 0.44. That supports a large change's direction, and not its size. The other quantities are unchecked. No measured shift was compared for Pr.", "limits": "There is no silicon channel, gate metal or fixed charge, and the layer was put at the interface by hand. The potentials have no explicit long-range electrostatics. PET-MAD's energies favour large dipoles more than r²SCAN's do, so it probably exaggerates differences between layers. The slab's free faces can set its gap. The melt's height is fixed by an assumed volume for each oxide, which the added thickness mostly repeats.", "note": "This is one small glass. Its step scatters from glass to glass by 0.6 to 1.2 V, depending on the layer, so only the mean of many is a prediction. A state's shares are as our DFT code divides it among the atoms, and another division would give other shares.", "caution": "Some of these results are doubtful; see the notes after them.", "zero_of_the_shifts": "The blank only adds HfO₂ to HfO₂, which should shift nothing, yet its vacuum step lies 0.26 ± 0.05 V from that of the stack with no layer, for an unknown cause. So the zero of these shifts is unsure by about that much, and those from the blank were mostly more negative than the measured ones.", "threshold_shift_of_all_cells_V": {"mean": -0.682, "standard_error": 0.071, "cells": 128, "mean_from_the_stack_with_no_layer": -0.417}, "r2SCAN": {"vacuum_step_hafnia_less_silica_eV": -1.444, "slab_gap_eV": 3.772, "highest_filled_state_shares": {"O": 0.94, "Si": 0.0, "Hf": 0.02, "Pr": 0.03}, "lowest_empty_state_shares": {"O": 0.41, "Si": 0.0, "Hf": 0.59, "Pr": 0.0}, "threshold_shift_V": -0.182, "largest_force_left_eV_per_angstrom": 0.08, "dopants": {"Pr": {"effective_coordination_number": 5.96, "oxygen_bond_angstrom": 2.432, "share_of_its_oxygens_on_Si": 0.55, "share_of_its_oxygens_on_Hf": 0.58}}, "Si_O_Si_bridges": 39, "oxygens_on_one_Si": 18, "O_O_bonds": 0}, "structure_from_the_learned_potentials": {"cell_angstrom": [10.5, 10.5, 30.0], "elements": "O Si O O O O O O O O O O O Si Si Si O O Si Si O O O O Si Si O Si Si O Si O Si O O O O Si O Si Si O O O Si O O O O O Si O O O O O O O Si O Si O Si O O Si Si Si Si O O O O Hf O O O Hf O O O Hf O O Hf O O Hf Hf O O Hf O O O O Hf O O O O Hf Hf O Hf O Hf Hf O Hf O O O Hf O O Hf O O Hf O O O Hf Hf O Hf O O O O Hf Hf O O Hf O O O O O Hf O O Pr Pr O Pr O O Pr Pr O O O O Pr O Pr O Pr O O O", "tags": "10011000111011110011001000001110011011000111110101101001111000011100110012112122211122112221111112212122222121121222112122112111221221122111222111111111111111111111", "positions_angstrom": [[6.018, 0.893, 12.532], [8.002, 7.991, 6.325], [7.133, 3.147, 7.696], [7.999, 6.463, 9.692], [3.904, 5.177, 20.049], [8.863, 3.274, 5.788], [6.727, 7.056, 5.938], [1.797, 2.548, 8.775], [1.978, 6.018, 16.765], [9.413, 4.993, 16.915], [1.268, 6.524, 11.105], [3.029, 1.208, 6.861], [8.932, 0.086, 12.068], [8.809, 2.916, 13.437], [9.238, 3.491, 17.406], [1.906, 5.969, 15.131], [7.755, 9.486, 5.663], [6.931, 1.698, 5.439], [4.871, 4.824, 11.753], [5.658, 9.809, 12.286], [6.109, 5.636, 8.071], [7.339, 0.576, 7.8], [0.182, 3.731, 10.442], [2.779, 5.827, 8.677], [5.842, 5.8, 6.484], [6.678, 1.872, 8.566], [9.803, 2.257, 8.244], [6.895, 0.259, 6.241], [4.464, 8.81, 9.702], [2.123, 4.45, 14.578], [5.333, 4.715, 14.829], [10.271, 7.116, 8.456], [10.006, 3.238, 6.925], [0.276, 1.097, 10.422], [5.08, 3.212, 11.668], [5.298, 10.439, 6.243], [5.913, 5.518, 10.751], [6.381, 2.228, 11.651], [10.113, 4.796, 7.371], [2.876, 5.554, 7.077], [8.895, 7.682, 9.115], [6.92, 1.928, 10.152], [5.082, 5.344, 13.283], [3.238, 7.873, 10.208], [8.593, 9.002, 11.872], [0.939, 10.487, 12.805], [8.03, 8.326, 7.91], [3.394, 5.241, 11.197], [1.516, 6.285, 6.492], [8.464, 1.954, 14.67], [10.387, 0.822, 11.962], [4.183, 9.732, 8.409], [4.893, 9.207, 13.566], [0.881, 2.665, 6.276], [4.234, 6.1, 6.353], [9.134, 8.674, 10.359], [4.765, 9.802, 10.941], [6.978, 8.905, 12.011], [2.601, 6.365, 10.217], [3.01, 3.944, 6.884], [10.464, 6.344, 7.032], [6.355, 4.455, 5.669], [4.367, 0.51, 7.446], [2.929, 7.02, 14.344], [7.569, 2.978, 12.403], [6.408, 6.356, 9.476], [2.219, 2.569, 7.195], [7.271, 3.165, 6.083], [0.346, 2.454, 9.514], [5.706, 7.815, 9.441], [9.401, 7.14, 6.026], [5.075, 1.674, 8.349], [9.206, 3.388, 19.071], [9.194, 10.124, 24.133], [5.69, 3.144, 19.109], [2.169, 8.271, 18.65], [5.694, 8.66, 22.74], [9.188, 4.407, 20.798], [2.194, 0.883, 22.553], [2.195, 3.408, 22.741], [7.445, 0.917, 24.509], [7.529, 8.65, 17.361], [6.06, 0.49, 19.41], [9.124, 7.784, 16.519], [7.443, 7.542, 23.029], [3.942, 6.168, 24.501], [3.913, 2.766, 20.975], [2.198, 9.82, 16.91], [2.194, 10.125, 24.134], [3.945, 8.976, 24.561], [9.192, 0.877, 22.55], [5.608, 9.203, 20.471], [1.946, 0.959, 15.823], [4.419, 1.579, 17.275], [2.196, 2.96, 18.911], [8.874, 8.375, 18.969], [4.725, 7.807, 15.027], [3.944, 0.918, 24.504], [2.194, 8.658, 22.742], [1.108, 8.976, 15.501], [5.695, 6.134, 22.548], [2.109, 4.064, 20.556], [3.944, 2.293, 23.034], [9.194, 3.403, 22.745], [5.694, 4.877, 24.13], [7.441, 3.727, 24.559], [3.943, 7.544, 23.031], [0.51, 1.364, 19.066], [7.443, 8.976, 24.556], [5.661, 4.295, 20.696], [5.893, 8.226, 18.713], [0.445, 3.724, 24.559], [7.494, 2.783, 20.995], [5.695, 10.126, 24.133], [9.196, 8.655, 22.741], [0.441, 6.166, 24.509], [7.455, 1.918, 19.175], [3.974, 7.914, 20.832], [9.198, 6.127, 22.548], [2.235, 9.277, 20.422], [2.188, 6.132, 22.551], [3.945, 3.727, 24.559], [0.466, 2.755, 20.944], [9.339, 9.39, 20.598], [0.444, 7.538, 23.035], [0.497, 6.388, 14.398], [4.164, 1.521, 19.273], [7.421, 5.274, 20.431], [0.445, 8.974, 24.561], [7.444, 6.168, 24.501], [8.989, 0.694, 19.531], [2.194, 4.876, 24.132], [7.443, 2.29, 23.035], [0.45, 5.248, 20.125], [2.412, 0.427, 18.798], [0.444, 2.29, 23.033], [5.694, 3.41, 22.739], [0.634, 0.002, 20.571], [6.606, 7.779, 15.739], [4.615, 3.279, 15.026], [5.697, 0.884, 22.552], [9.194, 4.875, 24.133], [0.442, 0.915, 24.505], [3.948, 10.412, 20.607], [0.072, 6.957, 18.148], [0.898, 4.53, 12.408], [0.424, 8.038, 20.906], [1.252, 8.281, 13.125], [10.455, 2.441, 17.104], [6.902, 4.484, 15.037], [8.573, 6.269, 14.856], [6.285, 1.777, 15.714], [4.733, 5.845, 15.859], [9.363, 4.405, 13.614], [7.449, 8.782, 21.129], [10.179, 2.244, 12.755], [9.988, 0.293, 15.614], [9.308, 8.093, 12.984], [4.007, 6.82, 18.301], [3.932, 8.704, 16.538], [2.606, 2.984, 16.373], [7.782, 2.717, 17.268], [0.278, 10.314, 17.706], [7.668, 10.449, 16.662]]}, "structure_after_r2SCAN": {"cell_angstrom": [10.5, 10.5, 30.0], "elements": "O Si O O O O O O O O O O O Si Si Si O O Si Si O O O O Si Si O Si Si O Si O Si O O O O Si O Si Si O O O Si O O O O O Si O O O O O O O Si O Si O Si O O Si Si Si Si O O O O Hf O O O Hf O O O Hf O O Hf O O Hf Hf O O Hf O O O O Hf O O O O Hf Hf O Hf O Hf Hf O Hf O O O Hf O O Hf O O Hf O O O Hf Hf O Hf O O O O Hf Hf O O Hf O O O O O Hf O O Pr Pr O Pr O O Pr Pr O O O O Pr O Pr O Pr O O O", "tags": "10011000111011110011001000001110011011000111110101101001111000011100110012112122211122112221111112212122222121121222112122112111221221122111222111111111111111111111", "positions_angstrom": [[6.069, 0.95, 12.546], [8.002, 7.991, 6.325], [7.133, 3.147, 7.696], [8.023, 6.456, 9.7], [4.142, 5.221, 19.691], [8.863, 3.274, 5.788], [6.727, 7.056, 5.938], [1.797, 2.548, 8.775], [2.162, 5.967, 16.535], [9.581, 5.099, 16.67], [1.307, 6.596, 11.064], [3.029, 1.208, 6.861], [8.94, 0.155, 11.998], [8.893, 2.982, 13.292], [9.457, 3.562, 17.09], [2.052, 5.944, 14.91], [7.755, 9.486, 5.663], [6.931, 1.698, 5.439], [4.894, 4.856, 11.73], [5.707, 9.878, 12.221], [6.109, 5.636, 8.071], [7.339, 0.576, 7.8], [0.138, 3.768, 10.348], [2.779, 5.827, 8.677], [5.842, 5.8, 6.484], [6.678, 1.872, 8.566], [9.803, 2.257, 8.244], [6.895, 0.259, 6.241], [4.532, 8.835, 9.686], [2.252, 4.435, 14.327], [5.485, 4.78, 14.749], [10.271, 7.116, 8.456], [10.006, 3.238, 6.925], [0.354, 1.087, 10.385], [5.087, 3.242, 11.653], [5.298, 10.439, 6.243], [5.918, 5.53, 10.71], [6.399, 2.276, 11.63], [10.113, 4.796, 7.371], [2.876, 5.554, 7.077], [8.895, 7.682, 9.115], [6.924, 1.923, 10.145], [5.2, 5.441, 13.221], [3.329, 7.888, 10.231], [8.634, 9.06, 11.834], [0.879, 10.514, 12.86], [8.03, 8.326, 7.91], [3.406, 5.263, 11.194], [1.516, 6.285, 6.492], [8.613, 1.981, 14.496], [10.415, 0.851, 11.914], [4.183, 9.732, 8.409], [4.848, 9.255, 13.412], [0.881, 2.665, 6.276], [4.234, 6.1, 6.353], [9.143, 8.708, 10.323], [4.871, 9.901, 10.847], [7.022, 8.951, 12.007], [2.649, 6.4, 10.203], [3.01, 3.944, 6.884], [10.464, 6.344, 7.032], [6.355, 4.455, 5.669], [4.367, 0.51, 7.446], [3.062, 7.0, 14.132], [7.594, 3.058, 12.332], [6.435, 6.37, 9.458], [2.219, 2.569, 7.195], [7.271, 3.165, 6.083], [0.348, 2.461, 9.496], [5.77, 7.844, 9.419], [9.401, 7.14, 6.026], [5.075, 1.674, 8.349], [9.507, 3.362, 18.749], [9.427, 10.249, 23.78], [5.896, 3.152, 18.751], [2.342, 8.356, 18.336], [5.927, 8.785, 22.387], [9.455, 4.486, 20.422], [2.427, 1.008, 22.2], [2.428, 3.534, 22.389], [7.678, 1.042, 24.156], [7.693, 8.707, 17.042], [6.291, 0.522, 19.098], [9.313, 7.962, 16.156], [7.676, 7.667, 22.677], [4.176, 6.293, 24.148], [4.135, 2.84, 20.632], [2.431, 9.928, 16.633], [2.428, 10.25, 23.782], [4.178, 9.101, 24.208], [9.425, 1.003, 22.197], [5.83, 9.24, 20.127], [2.088, 0.98, 15.475], [4.553, 1.488, 16.967], [2.408, 3.034, 18.565], [9.059, 8.445, 18.624], [4.864, 7.8, 14.798], [4.178, 1.043, 24.152], [2.428, 8.784, 22.39], [1.315, 8.929, 15.354], [5.928, 6.26, 22.195], [2.352, 4.16, 20.187], [4.177, 2.418, 22.681], [9.427, 3.528, 22.392], [5.927, 5.002, 23.777], [7.674, 3.853, 24.207], [4.176, 7.669, 22.679], [0.683, 1.447, 18.775], [7.676, 9.101, 24.204], [5.909, 4.34, 20.312], [6.086, 8.253, 18.386], [0.678, 3.85, 24.207], [7.711, 2.851, 20.645], [5.928, 10.252, 23.78], [9.429, 8.78, 22.389], [0.674, 6.291, 24.157], [7.675, 1.956, 18.849], [4.181, 7.98, 20.485], [9.431, 6.252, 22.196], [2.433, 9.378, 20.103], [2.422, 6.257, 22.198], [4.178, 3.852, 24.206], [0.697, 2.874, 20.62], [9.552, 9.435, 20.243], [0.677, 7.663, 22.682], [0.624, 6.383, 14.228], [4.388, 1.543, 18.966], [7.671, 5.302, 20.018], [0.678, 9.1, 24.208], [7.677, 6.294, 24.148], [9.189, 0.733, 19.219], [2.427, 5.001, 23.78], [7.676, 2.416, 22.682], [0.68, 5.336, 19.721], [2.599, 0.499, 18.542], [0.678, 2.415, 22.681], [5.927, 3.535, 22.386], [0.828, 0.096, 20.28], [6.776, 7.815, 15.403], [4.756, 3.355, 14.886], [5.93, 1.009, 22.2], [9.427, 5.0, 23.78], [0.675, 1.04, 24.152], [4.18, 10.468, 20.303], [0.305, 7.102, 17.739], [0.934, 4.587, 12.288], [0.648, 8.12, 20.558], [1.349, 8.291, 13.031], [10.663, 2.526, 16.713], [7.05, 4.538, 14.913], [8.678, 6.34, 14.646], [6.467, 1.86, 15.475], [4.893, 5.9, 15.787], [9.43, 4.474, 13.446], [7.672, 8.791, 20.775], [10.249, 2.323, 12.597], [10.164, 0.285, 15.356], [9.39, 8.158, 12.924], [4.154, 6.912, 18.024], [4.116, 8.744, 16.279], [2.746, 2.99, 16.125], [7.988, 2.811, 16.989], [0.493, 10.395, 17.443], [7.809, 10.526, 16.416]]}, "notes_on_the_results": {"known_limit": "Where our DFT code holds a lanthanide's 4f shell in the core, it uses pslibrary's PAW files with an added f projector. That projector was set by agreement with VASP, so a repeat in VASP isn't wholly independent. "}, "run_times": ["melt and quench of 2 cells with the learned potential PET-MAD, 64 runs (164 atoms): 1,977 to 4,476 s each on 4 vCPUs (AMD EPYC, Intel Xeon).", "r²SCAN relaxation in our DFT code, 128 runs (164 atoms): 141 to 1,120 s each on 16 vCPUs (AMD EPYC, Intel Xeon).", "HSE06 single point in our DFT code, 4 runs (164 atoms): 504 to 854 s each on 16 vCPUs (AMD EPYC, Intel Xeon)."]}